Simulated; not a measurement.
{"fragment": "cyclo[CCHCHCHCH]", "formula": "C5H4", "covered_by": "Si*, 18 in the cell, or 16.1 a nm²", "face": "CoSi₂(111)", "about": "Part of a network of reactions for the thermal atomic layer deposition of CoSi2 on itself. The slab was cut from the crystal at rev-vdW-DF2's lattice (a = 5.349 Å), and is 10.7 Å thick, with its lowest 50% of atoms held and Si outermost. In rev-vdW-DF2 it had the lowest surface energy of 18 endings of 9 low-index faces that aren't polar, each in its smallest cell, at chemical potentials midway between those of the film's equilibria with its two neighbouring solids. In rev-vdW-DF2's tests of this slab with Cl, CO and an adatom, a finer k-mesh than the energies' moved an energy of adsorption by up to 0.02 eV (1.6%), a wider cell (where the site was the same) by 0.01 eV (1.2%), and more held layers by 0.09 eV (7.5%), where the percentages are of those energies' mean size.", "method": "Plane-wave PAW DFT in our DFT code. rev-vdW-DF2 made the structures and vibrations, from starts that learned potentials proposed, and r²SCAN+rVV10, optB88-vdW and RPBE are single points on those structures. optB88-vdW is close kin to rev-vdW-DF2, so their agreement shows little. RPBE has no dispersion, so it binds large fragments too weakly, to the slab and to each other. A star marks what is adsorbed. Energies are electronic, with no zero-point energy unless they say so. PET-MAD ran with D3 dispersion. The slab is Co36Si72, with its lowest 54 atoms held, in a cell of 1.12 nm² by 30 Å, with a dipole correction. Its k-mesh is 2×2 shifted for structures and 3×3 shifted for energies, which are extrapolated from a Gaussian smearing of 0.2 eV. Each energy had a search for lower electronic states. rev-vdW-DF2's also tested for a magnet, and the other methods have spin only where it found one. In a bond or a structure the slab's atoms are marked (s) and the layer's (l), and z is from the slab's highest atom under the layer alone. Atoms count as bonded within 1.22 times the sum of their covalent radii plus 0.1 Å, and hollows of different stacking aren't told apart. Wavenumbers are with the slab held still, so by the reduced mass the stretch of a bond to one of its atoms is too low, by up to about half where that atom is much the lighter. The layer is held still too, so the stretch of a heavy atom's bond to one of its light atoms can be several times too low. The layer serves as the surface. Its atoms stay near their places in the lowest arrangement found in which all touch the slab, and none of the slab's moves by over about 1.8 Å. Each energy is taken against that layer alone. Whatever the equation names is added to the whole layer. Whether such a layer would form, or last at a process's temperature, isn't tested here.", "the_layer_alone_in_rev-vdW-DF2": {"copies_by_their_bonds": {"Si to 1 Si": 9, "Si to 1 Co and 3 Si": 9}, "contacts_of_bonding_length_between_copies": {"Si–Si": 27}}, "known_errors": ["Against 9 binding energies of H, O and small molecules on Ru, Rh and Ir, derived from measurements, the mean absolute error was 0.33 eV (29% of the mean size) in rev-vdW-DF2, 0.49 (43%) in r²SCAN+rVV10, 0.33 (29%) in optB88-vdW and 0.29 (25%) in RPBE. In rev-vdW-DF2, all of them were too strong. RPBE's error is mostly that of NH₃ and two alkanes, which it binds too weakly or not at all. In rev-vdW-DF2, 7 differences between them of over 0.2 eV (0.61 on average) were 25% off, and 100% had the right sign. So rev-vdW-DF2 missed our pass mark (0.2 eV and 25%, with differences under 50% off and 85% right in sign). Trends between faces are barely tested. No measured case had a halogen, a precursor or a large ligand, or was on Mo or a compound.", "That check is of clean faces. Among spectators only two values were checked, water's binding among O on Ru and CO's barrier to burning among O on Rh (with 0.44 of a layer, against the measured 0.5), and the mean absolute error was 0.18 eV (20% of the mean size) in rev-vdW-DF2, 0.33 (37%) in r²SCAN+rVV10, 0.18 (21%) in optB88-vdW and 0.27 (30%) in RPBE. These are too few for a pass.", "A lower arrangement may exist. A fragment that is no step's reactant has seldom had such a start.", "Of 161 random states and tops on covered faces, a search twice as long from another seed found one lower by over 0.1 eV for 29 (18%), by 1.12 eV at most, and only a higher one for 25. It found one for 1 of the 2 that had none.", "In 14 random cases with no spin in the narrower cells, VASP's r²SCAN+rVV10 gave the saddles' heights over their two ends within 0.008 eV of this program's on average (1.0% of their mean size), and 0.04 eV at worst."], "search": "The learned potential PET-MAD relaxed 112 starts, and then 96 changes to the lowest. Another learned potential relaxed the lowest again, with more starts. DFT relaxed 4 of the proposed structures.", "reaction": "5 CH4(g) → cyclo[CCHCHCHCH]* + 8 H2(g)", "its_energy_eV": {"covered": {"rev-vdW-DF2": 5.86, "r²SCAN+rVV10": 6.51, "optB88-vdW": 5.78, "RPBE": 7.13, "range": "1.35 eV, 21% of their mean size (0.73 eV without RPBE)", "signs": "agree"}, "clean": {"rev-vdW-DF2": 5.64, "r²SCAN+rVV10": 6.26, "optB88-vdW": 5.64, "RPBE": 7.08}}, "rise_from_the_clean_face_eV": {"rev-vdW-DF2": 0.22, "r²SCAN+rVV10": 0.26, "optB88-vdW": 0.13, "RPBE": 0.06, "range": "0.20 eV, 119% of their mean size (0.13 eV without RPBE)", "signs": "agree"}, "in_rev-vdW-DF2": {"bonded": "C to 1 Si (×2)", "bonded_on_the_clean_face": "C to 1 Co and 1 Si; C to 1 Si", "bonds_to_the_slab_Å": {"C1–Si(l)": [1.89], "C8–Si(l)": [1.97]}, "own_bonds_Å": {"C1–C2": 1.38, "C2–H3": 1.09, "C2–C4": 1.45, "C4–H5": 1.09, "C4–C6": 1.36, "C6–H7": 1.09, "C1–C8": 1.52, "C6–C8": 1.48, "C8–H9": 1.11}, "bader_charge_e": -1.2, "bader_charges_e": {"C1": -0.72, "C2": -0.03, "H3": 0.04, "C4": -0.03, "H5": 0.04, "C6": -0.04, "H7": 0.05, "C8": -0.57, "H9": 0.06}, "work_function_eV": {"the_layer_alone": 5.13, "with_it": 4.58}, "structure_Å": "C1 0.00 0.00 4.14; C2 -0.92 0.27 5.13; H3 -1.85 -0.27 5.28; C4 -0.50 1.41 5.91; H5 -1.06 1.82 6.75; C6 0.69 1.87 5.43; H7 1.28 2.70 5.82; C8 1.11 1.03 4.28; H9 2.10 0.56 4.45; Si(l) -0.28 -1.04 2.59; Si(l) 1.44 1.94 2.57"}, "run_times": ["a search for a fragment's layers with the learned potential PET-MAD (134 atoms): 4,875 s on 16 vCPUs (AMD EPYC).", "anneals by molecular dynamics, and relaxations with a learned potential, and not DFT (126 atoms): 145 s on one shared H100.", "relaxations with a learned potential, and not DFT, 2 runs (126 to 135 atoms): 2 to 24 s each on one shared H100.", "rev-vdW-DF2 relaxation of a slab in our DFT code, 7 runs (126 to 135 atoms): 55 to 299 s each on 16 vCPUs (AMD EPYC, Intel Xeon).", "rev-vdW-DF2 single point on a slab in our DFT code, with a search for lower electronic states, 4 runs (126 to 135 atoms): 33 to 470 s each on 16 vCPUs (AMD EPYC, Intel Xeon).", "a search for a fragment's poses with the learned potential PET-MAD (135 atoms): 1,698 s on 16 vCPUs (Intel Xeon).", "r²SCAN+rVV10 single point on a slab in our DFT code, with a search for lower electronic states, 2 runs (126 to 135 atoms): 181 to 220 s each on 16 vCPUs (AMD EPYC).", "optB88-vdW single point on a slab in our DFT code, with a search for lower electronic states, 2 runs (126 to 135 atoms): 64 to 68 s each on 16 vCPUs (AMD EPYC, Intel Xeon).", "RPBE single point on a slab in our DFT code, with a search for lower electronic states, 2 runs (126 to 135 atoms): 52 to 60 s each on 16 vCPUs (AMD EPYC).", "rev-vdW-DF2 force constants of an adsorbate by finite differences in our DFT code, 2 runs (135 atoms): 541 to 639 s each on 16 vCPUs (AMD EPYC)."]}